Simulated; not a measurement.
{"formula": "RbLiAg2Br4", "space_group": "I222", "property": "relaxed structure and formation energy", "method": {"name": "r²SCAN+rVV10", "program": "dft"}, "notes": ["A learned potential took the relaxation's first steps, and DFT finished it. No distortion of lower symmetry was looked for, except any that an order of spins or orbitals brings, so the crystal may be unstable against one.", "The hull is built from a list of measured and predicted phases of these elements, in the same method. Most of those were relaxed by a learned potential and then loosely by DFT, which in a few left the potential's cell as it was.", "In our tests the cohesive energies of 22 transition metals missed by 0.4 eV per atom on average, and a compound carries its elements' errors in proportion.", "The formation energy is relative to bcc Rb, bcc Li, fcc Ag and solid Br₂.", "Our list of phases has no other structure of this formula, so none was compared.", "r²SCAN+rVV10 puts Cu's and Ag's filled d levels too high, so such a compound's gap is typically 1 to 2 eV too narrow, and can close."], "values": {"formation_energy_eV_per_atom": -1.126, "energy_above_hull_meV_per_atom": 27, "cohesive_energy_eV_per_atom": 2.97, "band_gap_eV": 1.75, "gap_is_direct": false, "least_direct_gap_eV": 2.85, "density_g_per_cm3": 4.62, "volume_Å3_per_atom": 28.22, "magnetic_order": "none", "dimensions_of_bonding": 3, "is_polar": false, "nearest_neighbours_Å": {"Li–Br": 2.51, "Ag–Br": 2.57, "Rb–Br": 3.4}, "neighbours": {"Rb": "8 Br (4 at 3.40 and 4 at 3.50 Å) [RbBr₈ triangular dodecahedron]", "Li": "4 Br at 2.51 Å [LiBr₄ tetrahedron, angles 107 to 115°]", "Ag": "4 Br (2 at 2.57 and 2 at 3.05 Å, the nearest two 175° apart) and 1 Ag at 2.92 Å [AgBr₄, with angles of 88, 94, 128 and 175°]", "Br": "1 Li at 2.51 Å, 2 Ag at 2.57 and 3.05 Å and 2 Rb at 3.40 and 3.50 Å"}, "shortest_distances_of_other_pairs_Å": {"Li–Ag": 3.86}, "lowest_mixture_of_other_formulas": [{"formula": "AgBr", "space_group": "Fm-3m", "share_of_atoms": 0.375, "formation_energy_eV_per_atom": -0.436, "structure_is_from": "the Materials Project"}, {"formula": "Rb2AgBr3", "space_group": "Pnma", "share_of_atoms": 0.375, "formation_energy_eV_per_atom": -1.481, "structure_is_from": "the Materials Project"}, {"formula": "LiBr", "space_group": "Fm-3m", "share_of_atoms": 0.25, "formation_energy_eV_per_atom": -1.736, "structure_is_from": "the Materials Project"}], "energy_above_that_mixture_meV_per_atom": 27}, "structure": {"cell": {"a": 7.149, "b": 7.616, "c": 8.293}, "sites": [["Rb", "2a", 0, 0, 0], ["Li", "2c", 0, 0, 0.5], ["Ag", "4j", 0, 0.5, 0.1762], ["Br", "8k", 0.2076, 0.1967, 0.3368]], "relaxed_in": "r²SCAN+rVV10", "before_relaxation": {"source": "a calculated one from the Alexandria database", "space_group": "I222", "cell": {"a": 7.175, "b": 7.976, "c": 8.857}, "sites": [["Rb", "2a", 0, 0, 0], ["Li", "2c", 0, 0, 0.5], ["Ag", "4j", 0, 0.5, 0.1694], ["Br", "8k", 0.2099, 0.1851, 0.3364]]}}, "notes_on_the_results": {"notes": ["Through its 4 Br, Li shares corners with 8 Ag. Through its 4 Br, Ag shares corners with 4 Li and 4 Ag (Ag–Br–Ag 145°). That count leaves out Rb.", "No moments survive from a start with parallel spins.", "The band gap is indirect, from the zone-boundary point k = (0, 0, 1) to Γ. The least direct gap lies at a point near k = (0, 0, 0.38). Here k is in the reciprocal axes of the conventional cell."], "on_the_method": {"known_error": "On compounds with a large volume per atom in our tests, it missed measured formation enthalpies by 0.06 eV per atom and volumes by 1.7% on average. Its competing phases and elements may have used any of our builds. Put on one zero, their energies agreed within 0.13 meV per atom in nine of ten, but about one magnetic run in fifty ended in another state."}}, "run_times": {"relaxation_and_ground_state": ["The learned potential PET-MAD, first guess at the structure, which DFT may not use (8 atoms): 9 s on 4 vCPUs (Intel Xeon).", "r²SCAN+rVV10 single point, 2 runs (8 atoms): 13 s (45 k-points, spin-polarised) and 13 s (192 k-points) on 4 vCPUs (Intel Xeon).", "r²SCAN+rVV10 relaxation (8 atoms, 45 k-points, 6 steps): 22 s on 4 vCPUs (Intel Xeon).", "r²SCAN+rVV10 single point with band energies, 2 runs (8 atoms, 45 k-points): 8 s (bands at 16 k-points) and 17 s (bands at 51 k-points) on 4 vCPUs.", "Together these used 5.5 vCPU-minutes."]}}